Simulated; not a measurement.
{"formula": "Y2ZnB2", "space_group": "Cmmm", "property": "electric field gradients and quadrupole couplings", "method": {"name": "r²SCAN", "program": "dft", "known_error": "In our tests on 74 crystals, none a known magnet or with a U, 83 quadrupole couplings lay typically 10% from the measured ones, but small ones can be far off, and in four salts with nearly degenerate d orbitals Fe's Mössbauer splittings were mostly 1.6 to 3 times too large."}, "notes": ["The gradients are for atoms at rest. Vzz is the tensor's principal value of largest size. A coupling is the size of eQVzz/h, for the isotope's tabulated quadrupole moment Q (Stone, IAEA, INDC(NDS)-0833, 2021).", "The gradients are those of the magnetic state, whose order, uneven filling of the orbitals or slight distortion can give a site a gradient or an asymmetry that the structure's symmetry forbids. Where it makes a site's atoms differ, the largest is given. An NQR line leaves out the hyperfine field of that order, which would split it."], "caution": "Some of these results are doubtful; see the notes after them.", "structure": {"cell": {"a": 3.227, "b": 13.883, "c": 3.702}, "sites": [["Y", "4i", 0, 0.1348, 0], ["Zn", "2c", 0.5, 0, 0.5], ["B", "4j", 0, 0.2722, 0.5]], "relaxed_in": "r²SCAN", "starting_structure": "a calculated one from the Open Quantum Materials Database"}, "values": {"sites": {"Y": {"Vzz_1e21_V_per_m2": 3.98, "asymmetry": 0.07}, "Zn": {"Vzz_1e21_V_per_m2": 2.52, "asymmetry": 0.46, "isotope": "67Zn", "quadrupole_coupling_size_MHz": 7.44, "highest_NQR_line_MHz": 2.15}, "B": {"Vzz_1e21_V_per_m2": -1.09, "asymmetry": 0.39, "Vzz_axis": "along a", "isotope": "11B", "quadrupole_coupling_size_MHz": 1.07, "highest_NQR_line_MHz": 0.546}}}, "ground_state": {"method": "r²SCAN", "program": "dft", "energy_above_hull_meV_per_atom": 62, "magnetic_order": "ferromagnetic"}, "notes_on_the_results": {"notes": ["By Löwdin's projections, B's p orbital along the axis of Vzz holds 0.91 electrons, and the two across it 0.88 each on average. These counts move charge from anions to cations, so they compare only between sites with like neighbours, and to about 0.03 electron. In our tests an imbalance of under 0.2 electron followed the gradient poorly.", "At Y and Zn, a coarser mesh of k-points may change the gradient by up to a quarter, or by 0.04 × 10²¹ V/m² where it is small.", "The remaining notes are on the crystal's structure and ground state.", "DFT often gives a metal weak moments that the real one lacks, so this one's may not be real."]}, "run_times": {"this_property": ["r²SCAN single point with electric field gradients, 2 runs (5 atoms, spin-polarised): 29 s (2,340 k-points) and 61 s (5,120 k-points) on 16 vCPUs (AMD EPYC).", "r²SCAN single point (5 atoms, 1,050 k-points, spin-polarised): 47 s on 4 vCPUs (AMD EPYC).", "Together these used 27 vCPU-minutes."]}}